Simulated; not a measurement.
{"fragment": "CH2CH", "formula": "C2H3", "face": "θ-CuAl₂(001)", "about": "Part of a network of reactions for the thermal atomic layer deposition of CuAl2 on itself. The slab was cut from the crystal at rev-vdW-DF2's lattice (a = 6.044, c = 4.870 Å), and is 7.1 Å thick, with its lowest 55% of atoms held and Al outermost. In rev-vdW-DF2 it had the lowest surface energy of 29 endings of 9 low-index faces that aren't polar, each in its smallest cell, at chemical potentials midway between those of the film's equilibria with its two neighbouring solids. In rev-vdW-DF2's tests of this slab with Cl, CO and an adatom, a finer k-mesh than the energies' moved an energy of adsorption by up to 0.07 eV (5.8%), a wider cell (where the site was the same) by 0.02 eV (1.8%), and more held layers by 0.10 eV (8.0%), where the percentages are of those energies' mean size. The film is taken to be this form of the crystal, though it may grow in another, or be amorphous.", "method": "Plane-wave PAW DFT. rev-vdW-DF2 made the structures and vibrations, from starts that learned potentials proposed, and r²SCAN+rVV10, optB88-vdW and RPBE are single points on those structures. optB88-vdW is close kin to rev-vdW-DF2, so their agreement shows little, and RPBE has no dispersion, so it binds large fragments too weakly. A star marks what is adsorbed. Each fragment is alone in its cell on a clean face, where a film that grows is crowded and rough. Energies are electronic, with no zero-point energy unless they say so. The slab is Al64Cu24, with its lowest 48 atoms held, in a cell of 1.46 nm² by 22.5 Å, with a dipole correction. Its k-mesh is 3×3 for structures and 3×3 for energies, which are extrapolated from a Gaussian smearing of 0.2 eV. Each energy had a search for lower electronic states. rev-vdW-DF2's also tested for a magnet, and the other methods have spin only where it found one. Free molecules and solids were relaxed in rev-vdW-DF2 too, in cells and meshes of their own, and each method has one cutoff for them and the slab. Atoms count as bonded within 1.22 times the sum of their covalent radii plus 0.1 Å, and hollows of different stacking aren't told apart. Wavenumbers are with the slab held still, so by the reduced mass the stretch of a bond to one of its atoms is too low, by up to about half where that atom is much the lighter.", "search": "The learned potential PET-MAD relaxed 40 starts, which were made by docking it at random sites. It then tried 16 changes to the lowest. Another learned potential relaxed 96 more starts. DFT relaxed 2 of the proposed structures.", "known_errors": ["Against 9 binding energies of H, O and small molecules on Ru, Rh and Ir, derived from measurements, the mean absolute error was 0.33 eV (29% of the mean size) in rev-vdW-DF2, 0.49 (43%) in r²SCAN+rVV10, 0.33 (29%) in optB88-vdW and 0.29 (25%) in RPBE. In rev-vdW-DF2, all of them were too strong. RPBE's error is mostly that of NH₃ and two alkanes, which it binds too weakly or not at all. In rev-vdW-DF2, 7 differences between them of over 0.2 eV (0.61 on average) were 25% off, and 100% had the right sign. So rev-vdW-DF2 missed our pass mark (0.2 eV and 25%, with differences under 50% off and 85% right in sign). Trends between faces are barely tested. No measured case had a halogen, a precursor or a large ligand, or was on Mo or a compound.", "A random 75 early fragments were searched again, about three times as hard and from another seed. In rev-vdW-DF2 that found a state over 0.1 eV lower (3% of a mean formation energy) in 6 of them, by at most 0.8 eV. The larger ones among them had had about 50 to 65 starts on PET-MAD, where later ones have 112."], "formation_energy_eV": {"reaction": "2 CH4(g) → CH2CH* + 2.5 H2(g)", "rev-vdW-DF2": 1.34, "r²SCAN+rVV10": 1.48, "optB88-vdW": 1.24, "RPBE": 1.92, "range": "0.68 eV, 45% of their mean size (0.24 eV without RPBE)", "signs": "agree"}, "in_rev-vdW-DF2": {"bonded": "C to 2 Al; C to 1 Al", "bonds_to_the_slab_Å": {"C1–Al(s)": [2.0, 2.0], "C3–Al(s)": [2.01]}, "own_bonds_Å": {"C1–H2": 1.11, "C1–C3": 1.54, "C3–H4": 1.11, "C3–H5": 1.11}, "bader_charge_e": -2.01, "bader_charges_e": {"C1": -1.35, "H2": -0.0, "C3": -0.62, "H4": -0.02, "H5": -0.02}, "work_function_eV": {"clean": 4.06, "with_it": 4.13}, "largest_move_of_a_slab_atom_Å": 0.39, "poses_and_their_eV_above_it_on_the_structures_mesh": [["C to 2 Al; C to 1 Al", 0.0], ["C to 2 Al; C to 1 Al", 0.28]], "structure_Å": "C1 0.00 0.00 1.45; H2 0.56 0.56 2.22; C3 -1.02 -1.02 1.99; H4 -0.54 -1.80 2.61; H5 -1.80 -0.54 2.61; Al(s) 1.22 -0.85 0.11; Al(s) -0.85 1.22 0.11; Al(s) -1.85 -1.86 0.37"}, "run_times": ["a search for a fragment's poses with the learned potential PET-MAD (93 atoms): 137 s on 16 vCPUs (AMD EPYC).", "relaxations with a learned potential, and not DFT (93 atoms): 15 s on one shared H100.", "rev-vdW-DF2 relaxation of a slab, 3 runs (88 to 93 atoms): 45 to 109 s each on 16 vCPUs (AMD EPYC).", "rev-vdW-DF2 single point on a slab, with a search for lower electronic states, 3 runs (88 to 93 atoms): 23 to 221 s each on 16 vCPUs (AMD EPYC).", "r²SCAN+rVV10 single point on a slab, with a search for lower electronic states, 2 runs (88 to 93 atoms): 96 to 116 s each on 16 vCPUs (AMD EPYC).", "optB88-vdW single point on a slab, with a search for lower electronic states, 2 runs (88 to 93 atoms): 29 to 53 s each on 16 vCPUs (AMD EPYC).", "RPBE single point on a slab, with a search for lower electronic states, 2 runs (88 to 93 atoms): 28 to 44 s each on 16 vCPUs (AMD EPYC, Intel Xeon).", "rev-vdW-DF2 force constants of an adsorbate by finite differences in the DFT code (93 atoms): 600 s on 16 vCPUs (AMD EPYC)."]}